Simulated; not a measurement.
{"formula": "Cs2Mo3As3", "space_group": "P-6m2", "property": "surface energy and work function", "of": {"face": "(1 1 -2 0)", "termination": "2 As, with Cs at 0.56 Å beneath it as cut"}, "method": {"name": "r²SCAN+rVV10 on a slab", "program": "dft", "known_error": "In our r²SCAN tests, work functions were 0.2 eV too low on average and up to 0.7 (37 faces of 16 crystals), and five elements' mean surface energies within 21% of measurement; compounds' are untested."}, "notes": ["The surface stress is rough: in our test on one face of a metal, it went from 0.8 to 1.9 N/m with the mesh and the thickness.", "The cut parts a slightly buckled plane of atoms, and a face that ends in the whole plane can have very different values.", "The cut breaks 19.3 Cs–As (3.53 to 3.86 Å) bonds per nm², for the two new faces together.", "The slab is bare and stoichiometric. A learned potential (PET-OMat) chose its cut and starting positions, from which r²SCAN+rVV10 relaxed it, with its middle held. A reconstruction may have been missed, and no other thickness was tried."], "values": {"surface_energy_J_per_m2": 0.57, "work_function_eV": 3.13, "tensile_surface_stress_averaged_over_directions_N_per_m": 0.2, "outer_atoms_move_out_from_slab_middle_A": {"As": 0.08}}, "structure": {"cell": {"a": 10.752, "c": 4.441}, "sites": [["Cs", "1a", 0, 0, 0], ["Cs", "3k", 0.2052, 0.7948, 0.5], ["Mo", "3j", 0.7552, 0.2448, 0], ["Mo", "3k", 0.5833, 0.4167, 0.5], ["As", "3j", 0.5048, 0.4952, 0], ["As", "3k", 0.8307, 0.1693, 0.5]], "relaxed_in": "r²SCAN+rVV10", "starting_structure": "a calculated one from the Open Quantum Materials Database", "slab": {"atoms": 32, "thickness_A": 10.8, "surface_cell": {"a": 4.44, "b": 18.62, "gamma": 90.0}}}, "ground_state": {"method": "r²SCAN+rVV10", "program": "dft", "energy_above_hull_meV_per_atom": 0, "magnetic_order": "none"}, "run_times": {"this_property": ["The learned potential PET-OMat, first guess at the structure, which DFT may not use (16 atoms): 7 s on 4 vCPUs (AMD EPYC).", "The learned potential PET-OMat, screening and relaxations of candidate slabs, 3 runs (at most 112 atoms): from 67 s (1 face) to 4.7 min (10 faces) on 16 vCPUs (AMD EPYC), summing to 7.9 min.", "r²SCAN+rVV10 relaxation in a fixed cell, 5 runs (cell with vacuum): from 79 s (32 atoms, 18 k-points, 9 steps) to 9.1 min (48 atoms, 18 k-points, 9 steps) on 16 vCPUs, summing to 20 min.", "r²SCAN+rVV10 single point, 9 runs: from 39 s (32 atoms, 39 k-points, cell with vacuum) to 5.0 min (48 atoms, 26 k-points, cell with vacuum) on 16 vCPUs, summing to 17 min.", "Together these used 12 vCPU-hours.", "These runs were for 5 cuts of its faces together."]}}